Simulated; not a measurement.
{"formula": "InP", "space_group": "F-43m", "property": "a dopant's or impurity's charge states, levels and formation energy", "of": {"defect": "interstitial Cr"}, "series": ["Guests between the atoms in InP (F-43m)", "Cr between the atoms in different crystals"], "results": {"r²SCAN+rVV10": {"method": {"name": "r²SCAN+rVV10 supercell at one k-point, searched from several starting structures in PBEsol, corrected for its size, and set against HSE06's band edges, with the energies of the states that are stable or nearly so from a larger supercell of 128 atoms at four k-points", "program": "VASP 6.6.1 for the supercells and the alignment of the band edges, and our DFT code for the host's permittivities, gap in HSE06 and competing phases, with our own scripts for the search, the relaxations and the size correction", "known_error": "As it's run here, against 10 measured levels of interstitials (all in Si or Ge), this method was 0.08 eV off on average, or 7% of the gap (18% at worst), where guessing mid-gap is 27% off. Any that it didn't find in the gap (2) count as at its edge. That passed our mark. The tests of the method as it's run here weren't blind: the calculation, and our rules for which values count, were refined after results on those cases had been seen, though nothing was fitted to them. Formation energies were checked only for 8 interstitial 3d metals in Si, and were 0.43 eV (16%) from measured ones on average, and mostly too low.", "formation_energies": "They are VASP's, all raised by 0.03 eV, which is our DFT code's difference from it on single points at a charge of +1, each with its own elements. That is because VASP's PAW files here are lighter."}, "values": {"host_band_gap_in_HSE06_eV": 1.42, "stable_charges": [2, 1, 0], "further_charges_may_be_stable": true, "transition_levels": [{"charges": "+2/+1", "above_valence_band_eV": 0.17, "below_conduction_band_eV": 1.24}, {"charges": "+1/0", "above_valence_band_eV": null, "below_conduction_band_eV": null}], "formation_energy_with_fermi_level_at_valence_band_top_eV": {"+3": 1.02, "+2": 0.71, "+1": 0.89, "0": null}, "formation_energy_with_fermi_level_in_mid_gap_eV": 1.6, "growth_for_these_energies": {"favours_the_defect": "most", "chemical_potentials_from_elements_at_0_K_eV": {"Cr": -0.47}, "in_equilibrium_with": ["elemental In", "solid CrP from the Materials Project"]}, "unpaired_electrons": {"+2": 4, "+1": 5}, "capture_of_a_carrier": {"check_of_the_relaxation_energy": {"method": "r²SCAN+rVV10 in VASP, on its own structures, corrected for each cell's size", "in_the_first_supercell_at_one_k_point_eV": 0.16, "in_128_atoms_with_four_k_points_eV": 0.14, "note": "With those four the defect's level is a partly filled band, which can hide a real Jahn–Teller distortion, so that cell's value may itself be too low."}, "charge_before": 2, "captures": "electron", "zero_phonon_line_eV": 1.24, "relaxation_energy_eV": 0.16, "mean_phonon_energy_meV": 32, "huang_rhys_factor": 5.0, "classical_barrier_to_nonradiative_capture_eV": 1.82, "emission_peak_if_radiative_eV": 1.08, "emission_width_at_300_K_eV": 0.23}}, "bader_charges": {"method": "Bader's partition of r²SCAN+rVV10's density in our DFT code, on VASP's structures and spins, in units of e. They are usually much smaller than formal charges.", "by_the_cell's_charge": {"+2": {"guest": 0.93, "nearest_neighbours": [{"element": "P", "count": 4, "mean_charge": -1.06, "in_the_perfect_crystal": -0.97}]}, "+1": {"guest": 0.78, "nearest_neighbours": [{"element": "In", "count": 6, "mean_charge": 0.95, "in_the_perfect_crystal": 0.97}, {"element": "P", "count": 4, "mean_charge": -1.08, "in_the_perfect_crystal": -0.97}]}}}, "second_code": {"method": "Our DFT code repeated the stable states in r²SCAN+rVV10 as single points on VASP's structures and spins, with its own PAW files and its own energies of the elements. It then searched each for a lower electronic state, with the spin free and the atoms held. The structures, the band edges, any change in a larger supercell and any hydrogen-like estimate are taken from the first calculation, so those aren't checked.", "levels_above_valence_band": {"(+2/+1)": {"VASP_eV": 0.17, "dft_eV": 0.19, "difference_as_percent_of_the_gap": 1.3}}, "formation_energy_from_the_elements_in_mid_gap": {"VASP_eV": 1.1, "dft_eV": 1.12, "difference_as_percent": 2.3}, "search_by_charge": {"+2": "It found no state more than 0.05 eV lower.", "+1": "It found no state more than 0.05 eV lower."}}}, "HSE06": {"method": {"name": "HSE06 supercell at one k-point, with the atoms relaxed from where r²SCAN+rVV10 left them after a search in PBEsol, and corrected for its size, with r²SCAN+rVV10's changes of energy in a larger supercell of 128 atoms at four k-points", "program": "Our DFT code, after the semilocal runs in VASP 6.6.1, with our own scripts for the search, the relaxations and the size correction", "known_error": "As it's run here, against 9 measured levels of interstitials (all in Si or Ge), this method was 0.13 eV off on average, or 12% of the gap (28% at worst), where guessing mid-gap is 26% off. Any that it didn't find in the gap (2) count as at its edge. That missed our pass mark, since it lacked over a fifth of the levels. It gave no value for 1 more. The tests of the method as it's run here weren't blind: the calculation, and our rules for which values count, were refined after results on those cases had been seen, though nothing was fitted to them."}, "values": {"host_band_gap_eV": 1.41, "stable_charges": [2, 1, 0], "further_charges_may_be_stable": true, "transition_levels": [{"charges": "+2/+1", "above_valence_band_eV": 0.08, "below_conduction_band_eV": 1.33}, {"charges": "+1/0", "above_valence_band_eV": null, "below_conduction_band_eV": null}]}}, "DD-RSH-CAM": {"method": {"name": "DD-RSH-CAM supercell at one k-point, with the atoms relaxed from where r²SCAN+rVV10 left them after a search in PBEsol, and corrected for its size, with r²SCAN+rVV10's changes of energy in a larger supercell of 128 atoms at four k-points", "program": "Our DFT code, after the semilocal runs in VASP 6.6.1, with our own scripts for the search, the relaxations and the size correction", "known_error": "As it's run here, against 9 measured levels of interstitials (all in Si or Ge), this method was 0.23 eV off on average, or 20% of the gap (54% at worst), and mostly too high, where guessing mid-gap is 26% off. Any that it didn't find in the gap (2) count as at its edge. That missed our pass mark, since it lacked over a fifth of the levels. It gave no value for 1 more. The tests of the method as it's run here weren't blind: the calculation, and our rules for which values count, were refined after results on those cases had been seen, though nothing was fitted to them."}, "values": {"host_band_gap_eV": 1.45, "stable_charges": [2, 1, 0], "further_charges_may_be_stable": true, "transition_levels": [{"charges": "+2/+1", "above_valence_band_eV": 0.24, "below_conduction_band_eV": 1.21}, {"charges": "+1/0", "above_valence_band_eV": null, "below_conduction_band_eV": null}], "capture_of_a_carrier": {"check_of_the_relaxation_energy": {"method": "r²SCAN+rVV10 in VASP, on its own structures, corrected for each cell's size", "in_the_first_supercell_at_one_k_point_eV": 0.16, "in_128_atoms_with_four_k_points_eV": 0.14, "note": "With those four the defect's level is a partly filled band, which can hide a real Jahn–Teller distortion, so that cell's value may itself be too low."}, "charge_before": 2, "captures": "electron", "zero_phonon_line_eV": 1.21, "relaxation_energy_eV": 0.22, "mean_phonon_energy_meV": 32, "huang_rhys_factor": 6.9, "classical_barrier_to_nonradiative_capture_eV": 1.15, "emission_peak_if_radiative_eV": 1.0, "emission_width_at_300_K_eV": 0.26}}}}, "agreement": "The functionals r²SCAN+rVV10, HSE06 and DD-RSH-CAM agree that this defect can turn positive (a donor level), and that it is stable at a charge of +2, +1 and 0. A level counts here however deep it is, and needn't dope the crystal. Further charges may be stable in each. The one level that can be compared is (+2/+1): r²SCAN+rVV10, HSE06 and DD-RSH-CAM put it 12%, 6% and 17% of the way up their gaps, and differ by 11% of the gap. Levels that aren't settled in r²SCAN+rVV10, HSE06 and DD-RSH-CAM are left out of this comparison, and may differ more. These results aren't independent: the hybrids start from r²SCAN+rVV10's structures and spins, or from each other's, and try no other charge, and r²SCAN+rVV10 takes HSE06's band edges.", "formation_energy_from_the_elements_in_mid_gap": {"about": "The guest comes from its element at 0 K, and any atom that it replaces returns to its own, so no compound limits their chemical potentials. The Fermi level is in the middle of HSE06's gap, and each method has its own lowest charge there. The elements have r²SCAN's structures and magnetic orders in each method, but for weak moments and moves worth under 0.05 eV, and any change that r²SCAN found in a larger supercell is added in each. Unless it's noted otherwise, the r²SCAN and rev-vdW-DF2 values are VASP's, shifted by our DFT code's difference from it on single points in r²SCAN. The HSE06 value comes from the same code and supercells as its levels, with no dispersion forces. The rev-vdW-DF2 value comes from single points in VASP on r²SCAN's structures and spins, at each charge within 0.5 eV of the lowest in r²SCAN. HSE06's and rev-vdW-DF2's formation energies haven't been checked against measurements.", "r²SCAN+rVV10": {"program": "VASP, shifted towards our DFT code", "charge": 1, "energy_eV": 1.12}, "HSE06": {"no_value": "It isn't settled in this method."}, "rev-vdW-DF2": {"program": "VASP, shifted towards our DFT code", "charge": 1, "energy_eV": 1.67}, "agreement": {"on_the_sign": "they agree", "spread_eV": 0.55, "spread_as_percent_of_the_mean_size": 39}}, "explaining_quantities": {"about": "These are for the first supercell, and the charges that came out stable, except those whose energy is only an estimate. Each functional relaxes from the last one's structure, and stops once it's predicted to gain under 8 meV more (16 in r²SCAN, after its first step), so distances may be a few hundredths of an Å off its own minimum, or still the last one's. One k-point can split bonds that should be equal, by as much as 6% for a soft centre in a narrow gap, and so a splitting of that size doesn't show a real distortion. A guest's move off its site may be false too. Orbitals are Kohn–Sham ones at the supercell's one k-point, which misses the band edges, and count from that functional's own valence-band top with no correction for the cell's charge, so they aren't transition levels. The nearest atoms needn't all be bonded.", "host_band_edges_on_r²SCAN+rVV10's_structure_with_the_mean_potentials_aligned": {"r²SCAN+rVV10": {"valence_band_top_eV": 0.0, "conduction_band_bottom_eV": 1.06}, "HSE06": {"valence_band_top_eV": -0.24, "conduction_band_bottom_eV": 1.18}}, "host_static_permittivity_in_r²SCAN_principal_values": [12.5, 12.5, 12.5], "r²SCAN+rVV10": {"moments_and_shares": "within VASP's atomic spheres", "by_charge": {"+2": {"nearest_atoms_Å": {"P": [2.47, 2.48, 2.53, 2.53], "In": [3.04, 3.05, 3.06, 3.07, 3.07]}, "largest_move_of_a_host_atom_Å": 0.16, "the_cell's_moment_μB": 4, "moment_on_the_guest_μB": 3.33, "highest_filled_orbital": {"eV": -0.01, "percent_on_the_guest": 54}, "lowest_empty_orbital": {"eV": 0.4, "percent_on_the_guest": 52}}, "+1": {"no_atom_moved_in_this_functional": true, "nearest_atoms_Å": {"P": [2.53, 2.53, 2.53, 2.55], "In": [3.01, 3.02, 3.02, 3.03, 3.04, 3.07]}, "largest_move_of_a_host_atom_Å": 0.1, "the_cell's_moment_μB": 5, "moment_on_the_guest_μB": 3.59, "highest_filled_orbital": {"eV": 0.43, "percent_on_the_guest": 57}, "lowest_empty_orbital": {"eV": 1.96, "percent_on_the_guest": 4}}}}, "HSE06": {"moments_and_shares": "Hirshfeld's and Voronoi's, in our DFT code", "by_charge": {"+2": {"nearest_atoms_Å": {"P": [2.47, 2.47, 2.54, 2.55], "In": [3.05, 3.06, 3.07, 3.07, 3.07]}, "largest_move_of_a_host_atom_Å": 0.17, "the_cell's_moment_μB": 4, "moment_on_the_guest_μB": 3.61, "highest_filled_orbital": {"eV": -0.27, "percent_on_the_guest": 1}, "lowest_empty_orbital": {"eV": 0.96, "percent_on_the_guest": 46}}, "+1": {"nearest_atoms_Å": {"P": [2.55, 2.55, 2.55, 2.57], "In": [3.01, 3.02, 3.02, 3.03, 3.04, 3.06]}, "largest_move_of_a_host_atom_Å": 0.09, "the_cell's_moment_μB": 5, "moment_on_the_guest_μB": 4.05, "highest_filled_orbital": {"eV": 0.22, "percent_on_the_guest": 32}, "lowest_empty_orbital": {"eV": 2.42, "percent_on_the_guest": 7}}}}, "DD-RSH-CAM": {"moments_and_shares": "Hirshfeld's and Voronoi's, in our DFT code", "by_charge": {"+2": {"nearest_atoms_Å": {"P": [2.48, 2.49, 2.56, 2.56], "In": [3.06, 3.07, 3.08, 3.08, 3.08]}, "largest_move_of_a_host_atom_Å": 0.18, "the_cell's_moment_μB": 4, "moment_on_the_guest_μB": 3.65, "highest_filled_orbital": {"eV": -0.26, "percent_on_the_guest": 1}, "lowest_empty_orbital": {"eV": 1.56, "percent_on_the_guest": 50}}, "+1": {"nearest_atoms_Å": {"P": [2.56, 2.56, 2.56, 2.57], "In": [3.02, 3.02, 3.03, 3.03, 3.04, 3.06]}, "largest_move_of_a_host_atom_Å": 0.1, "the_cell's_moment_μB": 5, "moment_on_the_guest_μB": 4.18, "highest_filled_orbital": {"eV": 0.08, "percent_on_the_guest": 20}, "lowest_empty_orbital": {"eV": 2.52, "percent_on_the_guest": 7}}}}}, "structure": {"host": {"relaxed_in": "r²SCAN+rVV10", "relaxed_by": "our DFT code", "cell": {"a": 5.886}, "sites": [["In", "4a", 0, 0, 0], ["P", "4c", 0.25, 0.25, 0.25]], "starting_structure": "a measured one from the Crystallography Open Database"}, "defect_in_r²SCAN+rVV10": {"supercell_vectors_Å": [[-8.829, 0.0, 8.829], [0.0, 8.829, 8.829], [-8.829, 8.829, 0.0]], "the_16_nearest_atoms_from_the_guest_by_charge_Å": {"+2": [["P", 1.45, 1.38, -1.45], ["P", -1.46, 1.38, 1.46], ["P", 1.41, -1.53, 1.43], ["P", -1.43, -1.53, -1.42], ["In", -0.01, 3.04, 0.0], ["In", 3.05, -0.06, -0.01], ["In", 0.0, -0.05, -3.06], ["In", -0.02, -0.06, 3.07], ["In", -3.07, -0.05, 0.01], ["In", -0.01, -3.16, 0.0], ["P", 1.49, 4.36, 1.5], ["P", -1.51, 4.36, -1.5], ["P", 4.42, 1.41, 1.5], ["P", 1.49, 1.41, 4.43], ["P", -1.5, 1.41, -4.43], ["P", -4.44, 1.41, -1.49]], "+1": [["P", 1.44, -1.49, 1.45], ["P", 1.46, 1.44, -1.48], ["P", -1.48, 1.44, 1.46], ["P", -1.46, -1.49, -1.46], ["In", -0.01, 3.01, -0.01], ["In", 3.02, -0.03, -0.01], ["In", -0.03, -0.03, 3.02], ["In", 0.0, -0.03, -3.03], ["In", -3.04, -0.03, 0.01], ["In", -0.01, -3.07, -0.01], ["P", 1.48, 4.39, 1.49], ["P", -1.5, 4.39, -1.49], ["P", 1.48, 1.44, 4.42], ["P", 4.42, 1.44, 1.48], ["P", -1.5, 1.44, -4.43], ["P", -4.44, 1.44, -1.49]]}}}, "notes": {"on all the methods": ["Charges from +4 to −2 were calculated, in a supercell of 54 atoms whose images lie 12.5 Å apart. There, at one mean-value k-point, away from Γ, VASP relaxed 76 defect structures with PBEsol, and then, with r²SCAN+rVV10, the best at each charge that the defect held. A relaxation stops, often at its first step in the second functional, once it is predicted to gain under 4 meV more in the first or 8 meV in the second (16 after its first step), and that gain is counted. One that runs out of steps may have up to 50 meV left. The size correction (after Kumagai and Oba) uses a static permittivity of 12.5. Of the structures in PBEsol, 36 began from random places, at charges of +3, +2 and +1. Where PBEsol left other forms near the best there, the lowest few were relaxed in r²SCAN+rVV10 too. Last, one in PBEsol began from the best structure of a nearby charge. That stage found no clearly lower state that is counted.", "Only its likeliest places and some random ones were calculated, so a lower one may have been missed.", "A guest that takes a host atom's site, and leaves that atom between the others, can count as this defect too, but the search often misses such forms. The values aren't compared with those of the two as separate defects, which may cost less.", "Only the nearest neighbours are listed, so longer bonds may be left out.", "Every value leaves out spin–orbit coupling, which in r²SCAN+rVV10 narrows the host's gap by 0.03 eV (3%).", "The host was relaxed with its symmetry kept. On a coarser k-mesh that both codes took, VASP's gap with the supercell's PAW files differs from our DFT code's in HSE06 by −0.004 eV (−0.2%), and in DD-RSH-CAM by −0.016 eV (−1.1%).", "DD-RSH-CAM's share of exact exchange comes from the electronic permittivity in r²SCAN, and wasn't made self-consistent. Fitted to the screening in the random-phase approximation on r²SCAN's bands, its inverse range is 1.20 Å⁻¹.", "The search can still miss a lower structure. In 91 settled defects of a random sample, twelve further random starting structures at each charge that they held lowered the least energy at some Fermi level by over 0.1 eV in 11, in r²SCAN's first supercell. The median of those falls was 0.4 eV (17% of the gap), and the largest 1.9 eV. Counting unstable charges too, 27 of 424 states fell by over 0.1 eV. This record's values include no such further random structures.", "To scale any error here, 0.1 eV is 7.1% of this crystal's gap in HSE06. The tests and other runs of ours that the methods' notes cite mostly used earlier builds of the programs."], "on r²SCAN+rVV10": ["Aligned by the mean electrostatic potential, HSE06's valence-band top lies 0.24 eV below r²SCAN+rVV10's, and its conduction-band bottom 0.12 eV above r²SCAN+rVV10's, whose gap is 1.06 eV with the supercell's settings. Unless it is said below, a deep level stays put while those edges move, so its depth changes by that edge's shift.", "With r²SCAN+rVV10, VASP also relaxed the states that are stable or nearly so in a larger supercell, of 128 atoms whose images lie 16.6 Å apart, and corrected them likewise. That changed their energies by +0.12 eV at +2 and 0.00 eV at +1. In that cell they and the perfect crystal were last relaxed with four k-points in place of one, which by itself changed their energies by up to 0.07 eV. The results include those changes, while the structures and the relaxation that follows a capture are the first cell's. Any other charge takes the change of the nearest one that was repeated. Counting from the valence-band top, the first cell alone gave (+2/+1) at 0.29 eV; (+1/0) not settled. A still larger cell might move (+2/+1) by up to as much again, either way.", "The level (+1/0) isn't given: a further electron may well be held like the one before it, but this method can't show how deeply. It isn't known whether the defect can turn negative.", "At a charge of +2, with four unpaired electrons and 94% of the atoms' spin on one Cr, it has 4 P at 2.47 to 2.53 Å. At a charge of +1, with five unpaired electrons and 93% of the atoms' spin on one Cr, it has 4 P at 2.53 Å and 6 In at 3.01 to 3.07 Å.", "From its element at 0 K, whatever else that would form, it costs 0.47 eV less.", "At a charge of +2 the defect can capture an electron from the conduction-band bottom, which frees 1.24 eV. The atoms then move, by 1.6 amu^½ Å in mass-weighted distance, and give 0.16 eV to phonons, so the emission peaks at 1.08 eV. Of that relaxation, 0.03 eV is the correction for the cell's size, mostly for the ions' polarisation beyond it. The motion and its forces are only those within the cell. By the forces that set off that motion, the phonons' mean energy is 32 meV, and so the Huang–Rhys factor is 5.0. That makes the band 0.17 eV wide at half its height in the cold, and 0.23 eV at 300 K. The two states' parabolas cross 1.8 eV up, which is the classical barrier to capture without light. Any error in HSE06's gap passes into these energies. Stiff modes rule the phonons' mean energy, so the Huang–Rhys factor is a lower bound. This isn't the light of a transition within Cr's own d or f shells, which wasn't calculated. In our tests of an earlier version of this method in GaN, emission peaks were 0.15 to 0.9 eV too low, or 4 to 26% of its gap.", "Where Cr has a partly filled d or f shell, its levels are less sure, since r²SCAN misplaces such a shell. That near the valence-band top, and at so high a charge, (+2/+1) may not lie in the gap at all, given the error of the correction for the cell's size.", "These further numbers aren't settled. By r²SCAN+rVV10's own states, at +4, +3, +2, +1, 0, −1 and −2, (+1/0) lies 0.82 eV inside the conduction band. A carrier in a wide orbital is counted from its band edge there, and moves with it from r²SCAN to HSE06. The energy of so spread an electron depends on the cell. At its one k-point, the perfect crystal's lowest empty level lies 1.07 eV above the conduction-band bottom.", "These numbers aren't settled, and are only for information. With the Fermi level at the valence-band top, the formation energy came out at 2.29 eV or less at a charge of 0. A bound isn't a run's energy, but that of the next charge with a weakly bound carrier added.", "With the Fermi level at the valence-band top, the formation energy is 5.60 eV at a charge of −1 and 8.04 eV at −2. By these runs those charges are never stable, and in a larger cell the defect may not keep them.", "At a charge of +3, where it isn't stable, the last carriers may be the band's own, which only so small a cell holds near the defect. The size correction reaches 1.5 eV in the first supercell, so the energy at a charge of +3 is less sure. The level (+2/+1) lies inside r²SCAN's own valence band, and would leave the gap if it moved with that edge to HSE06's.", "The chemical potentials rest on energies at 0 K in r²SCAN+rVV10, by our DFT code, of the elements, the host and any competing phases, each relaxed within its symmetry and searched for lower magnetic states in small cells. Those phases were picked from lists of known and predicted crystals by earlier calculations and learned potentials' estimates, so one may have been missed. Unmeasured cells that seem to be only the host with a little of the guest weren't counted."], "on HSE06": ["Our DFT code then relaxed the perfect cell and six of the defect's structures in HSE06, on the same lattice but without dispersion forces. The perfect cell's atoms hardly moved. The valence-band top is the perfect cell's highest level, moved by HSE06's step from its k-point to the true top, and the gap of 1.4 eV is HSE06's by our DFT code.", "At each structure's end our DFT code searched for a lower electronic state, with the net spin free. The atoms were held in that search, so it can miss a state that is lower only once they have moved. At a charge of 0 the state that counts is that search's, with six unpaired electrons, and lies 0.12 eV below the state with four unpaired electrons from which the search began, which is part of its gain on relaxing. At a charge of −1 the state that counts is that search's, with five unpaired electrons, and lies 0.11 eV below the state with three unpaired electrons from which the search began, which is part of its gain on relaxing.", "With r²SCAN+rVV10, VASP also relaxed the states that are stable or nearly so in a larger supercell, of 128 atoms whose images lie 16.6 Å apart, and corrected them likewise. That changed their energies by +0.12 eV at +2 and 0.00 eV at +1. In that cell they and the perfect crystal were last relaxed with four k-points in place of one, which by itself changed their energies by up to 0.07 eV. HSE06 wasn't run in that cell, and its energies at those charges are given the same changes. A still larger cell might move a level by up to as much again, either way. Any other charge takes the change of the nearest one that was repeated.", "As the Fermi level rises through the gap, the defect's charge goes from +2 to +1, then 0. (+2/+1) lies 0.08 eV above the valence-band top and 1.33 eV below the conduction-band bottom. (+1/0) isn't settled: at a charge of 0, a further electron may well be held like the one before it, but this method can't show by how much. It isn't known whether the defect can turn negative.", "Counting from the valence-band top, the study from r²SCAN+rVV10's energies, in the same gap, has (+2/+1) at 0.18 eV; (+1/0) not settled.", "At a charge of +2, with four unpaired electrons and 89% of the atoms' spin on one Cr, it has 4 P at 2.47 to 2.55 Å. At a charge of +1, with five unpaired electrons and 81% of the atoms' spin on one Cr, it has 4 P at 2.55 Å and 6 In at 3.01 to 3.06 Å.", "The defect's own relaxation in HSE06 gained 0.00 eV at +3, 0.01 eV at +2, 0.02 eV at +1, 0.15 eV at 0, 0.16 eV at −1 and 0.14 eV at −2.", "Where Cr has a partly filled d or f shell, its levels are less sure, since its starting structures and spins come from semilocal functionals, and a hybrid too can misplace such a shell. That near the valence-band top, and at so high a charge, (+2/+1) may not lie in the gap at all, given the error of the correction for the cell's size.", "These further numbers aren't settled. By HSE06's own states, at +3, +2, +1, 0, −1 and −2, (+1/0) lies 0.75 eV inside the conduction band. The energy of so spread an electron depends on the cell. At its one k-point, the perfect crystal's lowest empty level lies 1.16 eV above the conduction-band bottom, and the electron gains up to 0.10 eV by exchange with itself."], "on DD-RSH-CAM": ["Our DFT code then relaxed the perfect cell and six of the defect's structures in DD-RSH-CAM, on the same lattice but without dispersion forces. The perfect cell's atoms hardly moved. The valence-band top is the perfect cell's highest level, moved by DD-RSH-CAM's step from its k-point to the true top, and the gap of 1.5 eV is DD-RSH-CAM's by our DFT code. DD-RSH-CAM's share of exact exchange falls from 100% at short range to 10% at long range, which is the inverse of the crystal's electronic permittivity, and is half way between at 0.4 Å.", "At each structure's end our DFT code searched for a lower electronic state, with the net spin free. The atoms were held in that search, so it can miss a state that is lower only once they have moved. For the states that count it found none more than 0.03 eV lower.", "With r²SCAN+rVV10, VASP also relaxed the states that are stable or nearly so in a larger supercell, of 128 atoms whose images lie 16.6 Å apart, and corrected them likewise. That changed their energies by +0.12 eV at +2 and 0.00 eV at +1. In that cell they and the perfect crystal were last relaxed with four k-points in place of one, which by itself changed their energies by up to 0.07 eV. DD-RSH-CAM wasn't run in that cell, and its energies at those charges are given the same changes. A still larger cell might move a level by up to as much again, either way. Any other charge takes the change of the nearest one that was repeated.", "As the Fermi level rises through the gap, the defect's charge goes from +2 to +1, then 0. (+2/+1) lies 0.24 eV above the valence-band top and 1.21 eV below the conduction-band bottom. (+1/0) isn't settled: at a charge of 0, a further electron may well be held like the one before it, but this method can't show by how much. It isn't known whether the defect can turn negative.", "Counting from the valence-band top, the study from r²SCAN+rVV10's energies, in HSE06's gap of 1.4 eV, has (+2/+1) at 0.18 eV; (+1/0) not settled. That puts (+2/+1) 1.24 eV below HSE06's conduction-band bottom.", "At a charge of +2, with four unpaired electrons and 90% of the atoms' spin on one Cr, it has 4 P at 2.48 to 2.56 Å. At a charge of +1, with five unpaired electrons and 84% of the atoms' spin on one Cr, it has 4 P at 2.56 Å and 6 In at 3.02 to 3.06 Å.", "In DD-RSH-CAM some of the charge is in a band at a charge of +3, 0, −1 and −2, so those are left out.", "The defect's own relaxation in DD-RSH-CAM gained 0.02 eV at +2 and 0.03 eV at +1.", "At a charge of +2 the defect can capture an electron from the conduction-band bottom, which frees 1.21 eV. The atoms then move, by 1.8 amu^½ Å in mass-weighted distance, and give 0.22 eV to phonons, so the emission peaks at 1.00 eV. Of that relaxation, 0.03 eV is the correction for the cell's size, mostly for the ions' polarisation beyond it. The motion and its forces are only those within the cell. By the forces that set off that motion, the phonons' mean energy is 32 meV, and so the Huang–Rhys factor is 6.9. That makes the band 0.19 eV wide at half its height in the cold, and 0.26 eV at 300 K. The two states' parabolas cross 1.1 eV up, which is the classical barrier to capture without light. Any error in DD-RSH-CAM's gap passes into these energies. Stiff modes rule the phonons' mean energy, so the Huang–Rhys factor is a lower bound. This isn't the light of a transition within Cr's own d or f shells, which wasn't calculated. This hybrid's light, as it's calculated here, wasn't checked against measurement.", "Where Cr has a partly filled d or f shell, its levels are less sure, since its starting structures and spins come from semilocal functionals, and a hybrid too can misplace such a shell. That near the valence-band top, and at so high a charge, (+2/+1) may not lie in the gap at all, given the error of the correction for the cell's size.", "These further numbers aren't settled. A state at a charge of 0 isn't counted, since some of the charge is in a band. If it is counted, then by DD-RSH-CAM's own states, at +3, +2, +1, 0, −1 and −2, (+1/0) lies 0.86 eV inside the conduction band. The energy of so spread an electron depends on the cell. At its one k-point, the perfect crystal's lowest empty level lies 1.21 eV above the conduction-band bottom, and the electron gains up to 0.17 eV by exchange with itself."]}, "run_times": ["HSE06 single point, with a search for lower states, in our DFT code (54 atoms): 14 s on one H200.", "HSE06 relaxation, with a search for lower states, in our DFT code (54 atoms): 9 s on one H200.", "HSE06 band edges of the host in our DFT code (2 atoms): 5 s on 16 vCPUs (AMD EPYC).", "HSE06 relaxation, with a search for lower states, in our DFT code, 7 runs (54 to 55 atoms): 171 to 4,645 s each on 8 vCPUs (AMD EPYC, Intel Xeon).", "DD-RSH-CAM single point, with a search for lower states, in our DFT code (54 atoms): 15 s on one H200.", "DD-RSH-CAM relaxation, with a search for lower states, in our DFT code (54 atoms): 28 s on one H200.", "DD-RSH-CAM band edges of the host in our DFT code (2 atoms): 7 s on 16 vCPUs (AMD EPYC).", "DD-RSH-CAM relaxation, with a search for lower states, in our DFT code, 6 runs (55 atoms): 2,223 to 9,683 s each on 8 vCPUs (Intel Xeon).", "DD-RSH-CAM single point, with a search for lower states, in our DFT code (55 atoms): 304 s on 8 vCPUs (AMD EPYC).", "HSE06 single point of a reference in our DFT code (2 atoms): 29 s on 8 vCPUs (AMD EPYC).", "r²SCAN+rVV10 single point, with a search for lower states, in our DFT code, 3 runs (54 to 55 atoms): 57 to 87 s each on 8 vCPUs (AMD EPYC).", "r²SCAN+rVV10 single point of a reference in our DFT code (2 atoms): 6 s on 8 vCPUs (AMD EPYC)."]}